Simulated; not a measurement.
{"formula": "SrSnOSe", "space_group": "Pnma", "property": "lattice thermal conductivity", "of": {"temperature_K": 300}, "method": {"name": "the phonons' Boltzmann equation by relaxation times, with three-phonon and isotope scattering, and wave-like tunnelling between branches, on forces from r²SCAN+rVV10", "program": "The DFT code and phono3py 4.13, with our own scripts for the force constants", "known_error": "In our tests near 300 K, some in PBEsol, crystals that were too anharmonic for this method or had imaginary modes came out at 0.3 to 4 times the measured value."}, "notes": ["The crystal is taken as perfectly ordered, and any mixing of its elements on one kind of site, as in a solid solution, would usually lower the conductivity, and greatly if their masses differ widely.", "Wavevectors q are in the reciprocal axes of the conventional cell.", "The values leave out spin–orbit coupling.", "The remaining notes are on the crystal's structure and ground state.", "The gap in r²SCAN+rVV10 is typically 20 to 30% too narrow, by our tests."], "caution": "Some of these results are doubtful; see the notes after them.", "values": {"conductivity_W_per_m_K": null}, "structure": {"cell": {"a": 7.417, "b": 3.99, "c": 12.97}, "sites": [["Sr", "4c", 0.1883, 0.25, 0.0623], ["Sn", "4c", 0.1815, 0.25, 0.7917], ["O", "4c", 0.4944, 0.25, 0.5951], ["Se", "4c", 0.123, 0.25, 0.3866]], "relaxed_in": "r²SCAN+rVV10", "starting_structure": "a calculated one from the Open Quantum Materials Database"}, "ground_state": {"method": "r²SCAN+rVV10", "program": "dft", "energy_above_hull_meV_per_atom": 116, "magnetic_order": "none"}, "notes_on_the_results": {"notes": ["The conductivity isn't settled, since the fitted force constants give imaginary phonons, among them one of 17i cm⁻¹ at q = (0, 1/3, 0) (in the Brillouin zone of Pnma), with 54% of its kinetic energy on Se and 36% on Sn, so the crystal may be unstable at 0 K in this method, though the error from the fit or the k-points can be as large in a soft mode.", "With the imaginary modes simply left out, phono3py gives 0.84 W/(m K) at 300 K, as a mean over directions, with principal values from 0.54 to 1.2. That is by relaxation times and tunnelling, and without four-phonon scattering. It may be far off, and counts as no value. In our test in DFT, five real crystals with modes of up to 110i cm⁻¹ came out at 0.3 to 1.9 times their measured conductivities.", "Its harmonic spectrum, by frozen waves, leaves it unsettled whether any mode is imaginary."]}, "run_times": {"this_property": ["Drawing of randomly displaced supercells: 1 s on 4 vCPUs (AMD EPYC).", "r²SCAN+rVV10 single point, 90 runs: from 11 s (48 atoms, 2×2×2 k-mesh) to 60 s (80 atoms, 12 k-points) on 16 vCPUs (AMD EPYC), summing to 37 min.", "r²SCAN DFPT permittivity and Born charges with their ground state (16 atoms, 48 k-points, further k-points of its own for the field's response): 56 s on 16 vCPUs (AMD EPYC).", "phono3py, harmonic phonons, after a fit of force constants to given forces (16 atoms, 455 q-points): 55 s on 16 vCPUs (Intel Xeon).", "phono3py, phonon Boltzmann transport by relaxation times with three-phonon scattering, after a fit of force constants to given forces (16 atoms, 455 q-points): 2.0 min on 16 vCPUs (Intel Xeon).", "Together these used 11 vCPU-hours."]}}